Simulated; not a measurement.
{"formula": "Sr2NiAsO6", "space_group": "Fm-3m", "property": "magnetocrystalline anisotropy and orbital moments", "method": {"name": "r²SCAN with spin–orbit coupling, by second variation with a local stand-in for r²SCAN's exchange–correlation kernel in the spins' response", "program": "dft", "known_error": "On 20 ferromagnetic metals in our tests, given their measured structures and orders, it had the measured easy direction for 15 and the anisotropy constant within a factor of two for 10, but another order can reverse its sign."}, "notes": ["These values belong to the calculated collinear order, which may well not be the real one, and another order would have others.", "The finest k-mesh has 2,744 points, with 74 empty bands and a smearing of 0.1 eV.", "By its cubic symmetry the crystal has no anisotropy of second order.", "The remaining notes are on the crystal's structure and ground state.", "r²SCAN+U can choose the wrong magnetic order, or give one to a crystal that really has none."], "caution": "The crystal's structure or ground state is in some doubt; see the notes after the results.", "values": {"anisotropy_constant_MJ_per_m3": null}, "structure": {"cell": {"a": 7.735}, "sites": [["Sr", "8c", 0.25, 0.25, 0.25], ["Ni", "4a", 0, 0, 0], ["As", "4b", 0.5, 0.5, 0.5], ["O", "24e", 0.2642, 0, 0]], "relaxed_in": "r²SCAN+U (U = 2.4 eV on Ni)", "starting_structure": "a guess, made by putting other elements into a known structure and scaling its cell"}, "ground_state": {"method": "r²SCAN+U", "program": "dft", "energy_above_hull_meV_per_atom": 164, "magnetic_order": "ferromagnetic"}, "notes_on_the_results": {"notes": ["The cell in which it was calculated lacks the crystal's cubic symmetry, so the constant below is only that cell's error, and isn't given as a value.", "None of the figures below is given as a value, since it is an oxide or a halide that comes out as a metal, which is often false and then spoils the anisotropy.", "Spin–orbit coupling is added to the collinear state by second variation. In r²SCAN the spin moments within atomic spheres are Ni 1.84, O 0.17 μB. This calculation leaves out the U, so its moments and gap differ from the ground state's. The net spin moment gives μ₀M = 0.30 T.", "The spins come out lying in the plane at right angles to c. Along c they cost 0.0006 meV per magnetic atom more, so K = −0.0008 MJ/m³, to within about 0.0011 from the k-points and their smearing.", "Orbital moments within atomic spheres, in second variation, with the spins along c and then along a, and positive where parallel to the atom's spin: Ni 0.111 and 0.111; O 0.003 and 0.003 μB.", "The remaining notes are on the crystal's structure and ground state.", "The crystal's relaxation began in space group I4/m with 10 atoms in the primitive cell, and ended within 0.03 Å of the higher symmetry of space group Fm-3m.", "The Ni ions lie on a symmetry axis and, by a rough count from the net moment, may have their d level partly filled. Uniform strains that split it led to no clearly lower state, but no run started from a Jahn–Teller distortion that alternates from ion to ion. So r²SCAN+U could have missed a gap that needs such a distortion, or an order of the orbitals or charges.", "The crystal comes out as a metal with its U, which suits insulators: a U favours moments, and an order of charges or orbitals that would open a gap can be missed."]}, "run_times": {"this_property": ["r²SCAN single point with force-theorem magnetic anisotropy, 2 runs (10 atoms, 7×7×7 k-mesh, spin-polarised): 27 s and 60 s (14×14×14 k-mesh for the non-self-consistent bands) on 16 vCPUs (AMD EPYC).", "pymatgen, Ewald sums of magnetic dipoles: 1 s on 4 vCPUs (Intel Xeon).", "Together these used 23 vCPU-minutes."]}}